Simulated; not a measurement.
{"formula": "CuSeO4", "space_group": "P2_1/m", "property": "a calculation that gave no result", "of": {"calculation": "magnetocrystalline anisotropy", "settings": {"functional": "r2SCAN", "self-consistent": false}}, "method": {"name": "magnetocrystalline anisotropy, for the crystal as relaxed in r²SCAN", "program": "dft"}, "notes": ["The remaining notes are on the crystal's structure and ground state.", "r²SCAN binds monovalent Cu in oxides too weakly against divalent Cu and the metal, by about 0.1 eV for each Cu atom in our test against measurement. So it makes Cu₂O unstable against CuO and Cu, though the real one is stable.", "r²SCAN can choose the wrong magnetic order, or give one to a crystal that really has none."], "caution": "The crystal's structure or ground state is in some doubt; see the notes after the results.", "structure": {"cell": {"a": 4.706, "b": 6.535, "c": 5.088, "beta": 110.8}, "sites": [["Cu", "2a", 0, 0, 0], ["Se", "2e", 0.3611, 0.25, 0.6696], ["O", "2e", 0.2841, 0.25, 0.331], ["O", "2e", 0.7467, 0.25, 0.8303], ["O", "4f", 0.2374, 0.0383, 0.7662]], "relaxed_in": "r²SCAN", "starting_structure": "a calculated one from the Materials Project"}, "ground_state": {"method": "r²SCAN", "program": "dft", "energy_above_hull_meV_per_atom": 13, "magnetic_order": "antiferromagnetic"}, "notes_on_the_results": {"notes": ["The anisotropy is not settled, since second variation couldn't be solved, and self-consistent runs alone aren't made for an order of so low a symmetry. The finest k-mesh has 30 points, with a smearing of 0.05 eV.", "The remaining notes are on the crystal's structure and ground state.", "The crystal's relaxation began in space group Cmcm with 12 atoms in the primitive cell, and didn't keep that symmetry.", "The crystal lies 13 meV per atom above another structure of this formula, one from the Materials Project in space group Pnma.", "Without a U, the gap in r²SCAN of a compound with moments on an open d shell can be several times too narrow."]}, "run_times": {"this_calculation": ["r²SCAN single point with force-theorem magnetic anisotropy, stopped by an error (24 atoms, 30 k-points, spin-polarised): 28 s on 16 vCPUs (AMD EPYC).", "r²SCAN single point (24 atoms, 30 k-points, spin-polarised): 26 s on 4 vCPUs (AMD EPYC).", "pymatgen, Ewald sums of magnetic dipoles: 1 s on 4 vCPUs (AMD EPYC).", "Together these used 9.3 vCPU-minutes."]}}